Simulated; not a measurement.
{"step": "CH3OH* → CH3O* + H*", "face": "Ir(100)", "about": "Part of a network of reactions for the thermal atomic layer deposition of Ir on itself. The slab was cut from the crystal at rev-vdW-DF2's lattice (a = 3.859 Å), and is 7.7 Å thick, with its lowest 60% of atoms held. In rev-vdW-DF2 its surface energy is 22% above that of the lowest face that was tried, (111). In rev-vdW-DF2's tests of this slab with Cl, CO and an adatom, a finer k-mesh than the energies' moved an energy of adsorption by up to 0.009 eV (0.5%), a wider cell (where the site was the same) by 0.02 eV (0.9%), and more held layers by 0.06 eV (3.3%), where the percentages are of those energies' mean size. This face is as it was cut. A real clean Ir(100) takes on a denser, nearly hexagonal top layer, which many adsorbates undo, and which wasn't calculated.", "method": "Plane-wave PAW DFT in our DFT code. rev-vdW-DF2 made the structures and vibrations, from starts that learned potentials proposed, and r²SCAN+rVV10, optB88-vdW and RPBE are single points on those structures. optB88-vdW is close kin to rev-vdW-DF2, so their agreement shows little, and RPBE has no dispersion, so it binds large fragments too weakly. A star marks what is adsorbed. Each fragment is alone in its cell on a clean face, where a film that grows is crowded and rough. Energies are electronic, with no zero-point energy unless they say so. The slab is Ir80, with its lowest 48 atoms held, in a cell of 1.19 nm² by 25 Å, with a dipole correction. Its k-mesh is 2×2 shifted for structures and 3×3 shifted for energies, which are extrapolated from a Gaussian smearing of 0.2 eV. Each energy had a search for lower electronic states. rev-vdW-DF2's also tested for a magnet, and the other methods have spin only where it found one. Wavenumbers are with the slab held still, so by the reduced mass the stretch of a bond to one of its atoms is too low, by up to about half where that atom is much the lighter. Reactants and products are each at their lowest found, and apart, from runs that aren't among those timed here. Free molecules and solids were relaxed in rev-vdW-DF2 too, in cells and meshes of their own, and each method has one cutoff for them and the slab. Atoms count as bonded within 1.22 times the sum of their covalent radii plus 0.1 Å, and hollows of different stacking aren't told apart.", "search": "The learned potential PET-MAD began 18 scans and 40 guesses with the bonds half made, and refined the lowest, which it also tried at 24 other places. Another learned potential climbed from 32 copies of the lowest tops. DFT tried 2 of the lowest paths, and a lower one may exist. Moves between sites and conformers are taken to be faster than the step. One calculator jumped between all these structures, which is the likely cause of any warning on its trajectory's energy.", "known_errors": ["Against 15 barriers of small molecules on Ru, Rh, Ir and NiAl, derived from measurements (three are those of functionals that match molecular beams, one of them RPBE), the mean absolute error was 0.41 eV (46% of the mean size) in rev-vdW-DF2, 0.50 (55%) in r²SCAN+rVV10, 0.35 (39%) in optB88-vdW and 0.16 (18%) in RPBE. On average rev-vdW-DF2 put the 7 from the gas 0.56 eV (77%) too low, the 5 splittings on the surface 0.29 eV (31%) too low and the 3 recombinations 0.28 eV (22%) too high. In rev-vdW-DF2, 29 differences between them of over 0.2 eV (0.87 on average) were 58% off, and 86% had the right sign. So rev-vdW-DF2 missed our pass mark (0.2 eV and 25%, with differences under 50% off and 85% right in sign). RPBE met it. Trends between faces are barely tested. No measured case had a halogen, a precursor or a large ligand, or was on Mo or a silicide.", "A random 162 steps were searched again on PET-MAD alone, about three times as hard and from another seed. In rev-vdW-DF2 its top was over 0.1 eV lower (about 14% of a typical barrier) in 24, and that much higher in 11. Only 10 of the lower ones were converged saddles that lead to the products, and those were at most 0.5 eV lower.", "As a test of the program alone, VASP made r²SCAN+rVV10 single points on the same structures for 1099 steps of smaller fragments without spin. Its barriers differed from our DFT code's by a mean 0.004 eV (0.6% of their mean size), and by at most 0.03."], "outcome": "The top is a saddle that was converged on DFT's forces, with a negative curvature along its mode. DFT relaxations from its two sides gave the structures before and after it. Those could stop at 0.05 eV/Å, so either may be a shelf and no true minimum.", "top_above_the_reactants_eV": {"rev-vdW-DF2": 0.49, "r²SCAN+rVV10": 0.49, "optB88-vdW": 0.54, "RPBE": 0.68, "range": "0.19 eV, 35% of their mean size (0.05 eV without RPBE)"}, "top_above_the_free_molecule_eV": {"rev-vdW-DF2": -0.26, "r²SCAN+rVV10": -0.44, "optB88-vdW": -0.24, "RPBE": 0.55, "range": "0.99 eV, 266% of their mean size (0.20 eV without RPBE)", "signs": "differ, but only by RPBE's"}, "reaction_energy_eV": {"rev-vdW-DF2": -0.47, "r²SCAN+rVV10": -0.6, "optB88-vdW": -0.45, "RPBE": -0.26, "range": "0.34 eV, 76% of their mean size (0.15 eV without RPBE)", "signs": "agree"}, "rates": {"about": "By transition-state theory, at kT/h over the highest in free energy of the top and the two sides, with no tunnelling, diffusion or count of equivalent paths. Where two fragments meet, a constant is per site, and is to be multiplied by both coverages. The adsorbate's atoms vibrate harmonically on a rigid slab, with imaginary modes and those under 50 cm⁻¹ raised to that, which understates the entropy of what is loosely bound.", "°C": [200, 300, 400], "forward": {"rev-vdW-DF2_zero_point_change_to_the_top_eV": -0.2, "rev-vdW-DF2_prefactor_over_the_top_at_300_°C_per_s": "1.6e+12", "log10_rate_constant_per_s": {"rev-vdW-DF2": [9.1, 9.7, 10.1], "r²SCAN+rVV10": [9.1, 9.7, 10.1], "optB88-vdW": [8.6, 9.2, 9.7], "RPBE": [7.1, 8.1, 8.7], "range": [2.0, 1.6, 1.4], "range_without_RPBE": [0.5, 0.5, 0.4]}}, "backward": {"rev-vdW-DF2_zero_point_change_to_the_top_eV": -0.06, "rev-vdW-DF2_prefactor_over_the_top_at_300_°C_per_s": "1.8e+13", "log10_rate_constant_per_s": {"rev-vdW-DF2": [3.6, 5.3, 6.6], "r²SCAN+rVV10": [2.2, 4.2, 5.6], "optB88-vdW": [3.2, 5.0, 6.3], "RPBE": [3.8, 5.5, 6.7], "range": [1.6, 1.3, 1.1], "range_without_RPBE": [1.4, 1.1, 1.0]}}, "from_the_gas": {"about": "Of an ideal gas that is trapped at every collision, and then either leaves or takes this step, on 15 sites a nm².", "collisions_per_site_and_s_at_10_Pa": [14000.0, 13000.0, 12000.0], "log10_chance_per_collision": {"rev-vdW-DF2": [-0.2, -0.5, -0.8], "r²SCAN+rVV10": [0.0, 0.0, -0.1], "optB88-vdW": [-0.3, -0.7, -1.0], "RPBE": [-8.4, -7.5, -6.8], "range": [8.4, 7.5, 6.7], "range_without_RPBE": [0.3, 0.7, 0.9]}}}, "in_rev-vdW-DF2": {"apart": {"CH3OH*": "O to 1 Ir", "CH3O*": "O to 2 Ir", "H*": "H to 2 Ir"}, "along_the_path": {"before": {"eV_against_the_top_on_the_structures_mesh": -0.34, "parting_O5–H6_Å": 0.99, "bonded": "no bond to the slab"}, "top": {"eV_against_the_top_on_the_structures_mesh": 0.0, "parting_O5–H6_Å": 1.28, "bonded": "O to 2 Ir; H to 1 Ir"}, "after": {"eV_against_the_top_on_the_structures_mesh": -1.0, "parting_O5–H6_Å": 2.71, "bonded": "O to 2 Ir; H to 2 Ir"}}, "at_the_top": {"bonds_to_the_slab_Å": {"O5–Ir(s)": [2.2, 2.21], "H6–Ir(s)": [1.95]}, "own_bonds_Å": {"C1–H2": 1.1, "C1–H3": 1.1, "C1–H4": 1.1, "C1–O5": 1.45}, "bader_charge_e": -0.11, "bader_charges_e": {"C1": 0.43, "H2": 0.04, "H3": 0.04, "H4": 0.05, "O5": -0.97, "H6": 0.3}, "work_function_eV": {"clean": 5.81, "with_it": 5.16}, "d_band_centre_of_the_bonded_atoms_when_clean_eV": -2.02, "largest_move_of_a_slab_atom_Å": 0.1, "wavenumbers_cm-1": "1291i 90 111 157 254 300 317 480 932 1070 1122 1181 1394 1423 1429 2945 3037 3040", "structure_Å": "C1 0.00 0.00 2.99; H2 -0.94 -0.35 3.44; H3 0.87 -0.38 3.54; H4 0.02 1.10 2.94; O5 0.06 -0.51 1.63; H6 -0.23 -1.72 1.33; Ir(s) -1.38 0.02 0.04; Ir(s) 1.51 0.01 0.05; Ir(s) -1.27 -2.74 0.03"}}, "notes": ["No barrier was sought between the gas and its adsorbed state."], "run_times": ["a search for a fragment's poses with the learned potential PET-MAD (86 atoms): 220 s on 16 vCPUs (AMD EPYC).", "a search for a step's saddles with the learned potential PET-MAD (86 atoms): 1,397 s on 16 vCPUs (Intel Xeon).", "rev-vdW-DF2 search for a saddle and its ends in our DFT code, with the learned potential PET-MAD choosing the steps (86 atoms): 3,495 s on 16 vCPUs (Intel Xeon).", "rev-vdW-DF2 relaxation of a slab in our DFT code (80 atoms): 58 s on 16 vCPUs (Intel Xeon).", "rev-vdW-DF2 single point on a slab in our DFT code, with a search for lower electronic states, 3 runs (80 to 86 atoms): 29 to 641 s each on 16 vCPUs (AMD EPYC).", "r²SCAN+rVV10 single point on a slab in our DFT code, with a search for lower electronic states, 2 runs (80 to 86 atoms): 193 to 506 s each on 16 vCPUs (AMD EPYC, Intel Xeon).", "optB88-vdW single point on a slab in our DFT code, with a search for lower electronic states, 2 runs (80 to 86 atoms): 49 to 87 s each on 16 vCPUs (AMD EPYC).", "RPBE single point on a slab in our DFT code, with a search for lower electronic states, 2 runs (80 to 86 atoms): 48 to 56 s each on 16 vCPUs (AMD EPYC).", "searches for saddles and their ends with a learned potential, and not DFT (86 atoms): 18 s on one shared H100.", "rev-vdW-DF2 force constants of an adsorbate by finite differences in our DFT code (86 atoms): 1,863 s on 16 vCPUs (Intel Xeon)."]}